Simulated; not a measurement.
{"formula": "BaCu2P2Se6", "space_group": "P-1", "property": "band gap under pressure", "method": {"name": "r²SCAN+rVV10, from cells of slightly less and more volume with the shape and atoms relaxed, at 0 K", "program": "dft", "known_error": "In our tests of r²SCAN on nine mostly stiff crystals without moments, the gap's dE/d ln V was on average 1.0 eV from the measured one and its dE/dP 7 meV per GPa, though a soft crystal's error per GPa can be many times that."}, "notes": ["The remaining notes are on the crystal's structure and ground state.", "r²SCAN+rVV10 puts Cu's and Ag's filled d levels too high, so such a compound's gap is typically 0.6 to 1.1 eV too narrow, and can close."], "caution": "Some of these results are doubtful; see the notes after them.", "structure": {"cell": {"a": 6.338, "b": 6.912, "c": 7.337, "alpha": 101.7, "beta": 106.45, "gamma": 105.33}, "sites": [["Ba", "1a", 0, 0, 0], ["Cu", "2i", 0.1659, 0.9255, 0.5514], ["P", "2i", 0.111, 0.4696, 0.6348], ["Se", "2i", 0.1386, 0.6731, 0.2402], ["Se", "2i", 0.2857, 0.2625, 0.5156], ["Se", "2i", 0.3554, 0.7975, 0.8164]], "relaxed_in": "r²SCAN+rVV10", "starting_structure": "a calculated one from the Alexandria database"}, "values": {"gap_slope_with_pressure_meV_per_GPa": null, "gap_slope_with_log_volume_eV": null, "least_direct_gap_slope_with_log_volume_eV": 1.69, "hydrostatic_bulk_modulus_GPa": 25.5}, "ground_state": {"method": "r²SCAN+rVV10", "program": "dft", "energy_above_hull_meV_per_atom": 107, "band_gap_eV": 1.34, "magnetic_order": "none"}, "notes_on_the_results": {"notes": ["With 2% less and more volume (steps of 0.02 in ln V), and the shape and atoms relaxed, the pressure changes by +0.55 and −0.48 GPa, which is a bulk modulus of 25.5 GPa. Each 1% of volume changes a by 0.43%, b by 0.06% and c by 0.51%, and the angles too.", "The r²SCAN+rVV10 gap changes by −32 meV when squeezed and by +14 meV when stretched. Those make no single slope. The squeezed side alone gives a dE/d ln V of 1.59 eV and the stretched side 0.71, and neither counts as a result.", "The least direct gap changes by −35 meV when squeezed and by +32 meV when stretched, so its dE/d ln V is 1.69 eV and its dE/dP is −66.1 meV per GPa."]}, "run_times": {"this_property": ["r²SCAN+rVV10 relaxation in a fixed cell, 11 runs (11 atoms, 150 k-points): from 26 s to 2.4 min (both of those: 6 steps) on 16 vCPUs, summing to 10 min.", "r²SCAN+rVV10 single point with band energies, 3 runs (11 atoms, 36 k-points, bands at 70 k-points): 11 to 12 s each on 16 vCPUs (Intel Xeon), summing to 34 s.", "Together these used 2.9 vCPU-hours."]}}